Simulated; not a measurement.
{"formula": "In2AlCrO6", "space_group": "R3", "property": "infrared spectrum", "method": {"name": "r²SCAN+U (U = 1 eV on Cr), from the harmonic vibrations at Γ and the Born charges, with those charges from Berry phases, and with the electronic permittivity in HSE06", "program": "dft", "known_error": "In our tests of r²SCAN on 200 measured infrared and Raman lines of 41 crystals, half of the frequencies were within 1.6% and nine in ten within 7%, soft ones worst, but no intensity was compared with a measurement; none of those tests was on a magnet."}, "notes": ["In our tests HSE06's electronic permittivity was 5% below the measured one in MnO, and 7 to 25% below PBEsol+U's in four oxides.", "By symmetry, the optical modes are 9A + 9E, seen in both Raman and infrared spectra.", "Only a few kinds of bond are examined in naming a mode's motion, so it may also stretch others.", "The lines are at their harmonic, transverse frequencies. Stability away from Γ wasn't calculated. Intensities are areas, averaged over directions and for a mole of the formula as it's written. A relative one has the largest as 100. Brackets give the direction of the field that is absorbed. Only the main shares of the kinetic energy are given.", "The remaining notes are on the crystal's structure and ground state.", "In our tests on oxides, the gap in r²SCAN with a U missed measured ones by 0.5 eV on average, and was about as often too wide as too narrow.", "r²SCAN+U can choose the wrong magnetic order, or give one to a crystal that really has none."], "caution": "Some of these results are doubtful; see the notes after them.", "values": {"infrared_active_lines": 18, "strongest_line_cm-1": 451, "its_intensity_km_per_mol": 2186, "total_intensity_km_per_mol": 7941, "highest_polar_longitudinal_frequency_cm-1": 721, "lines": [{"frequency_cm-1": 150, "symmetry": "A (∥ c)", "relative_intensity": 0, "raman_active": true, "kinetic_energy": "In 93%"}, {"frequency_cm-1": 187, "symmetry": "E (⊥ c)", "relative_intensity": 0, "raman_active": true, "kinetic_energy": "In 93%"}, {"frequency_cm-1": 201, "symmetry": "A (∥ c)", "relative_intensity": 18, "raman_active": true, "kinetic_energy": "In 42%, O 32%, Cr 19%"}, {"frequency_cm-1": 253, "symmetry": "E (⊥ c)", "relative_intensity": 17, "raman_active": true, "kinetic_energy": "In 36%, O 29%, Cr 28%"}, {"frequency_cm-1": 299, "symmetry": "E (⊥ c)", "relative_intensity": 0, "raman_active": true, "kinetic_energy": "O 95%"}, {"frequency_cm-1": 342, "symmetry": "E (⊥ c)", "relative_intensity": 15, "raman_active": true, "kinetic_energy": "O 71%, Cr 24%"}, {"frequency_cm-1": 361, "symmetry": "A (∥ c)", "relative_intensity": 50, "raman_active": true, "kinetic_energy": "O 51%, Cr 43%"}, {"frequency_cm-1": 391, "symmetry": "E (⊥ c)", "relative_intensity": 6, "raman_active": true, "kinetic_energy": "Al 56%, O 29%", "motion": "stretches Al–O"}, {"frequency_cm-1": 416, "symmetry": "A (∥ c)", "relative_intensity": 11, "raman_active": true, "kinetic_energy": "Al 75%, Cr 15%", "motion": "stretches Al–O"}, {"frequency_cm-1": 442, "symmetry": "A (∥ c)", "relative_intensity": 3, "raman_active": true, "kinetic_energy": "O 97%"}, {"frequency_cm-1": 451, "symmetry": "E (⊥ c)", "relative_intensity": 100, "raman_active": true, "kinetic_energy": "O 80%"}, {"frequency_cm-1": 493, "symmetry": "A (∥ c)", "relative_intensity": 22, "raman_active": true, "kinetic_energy": "O 97%"}, {"frequency_cm-1": 505, "symmetry": "E (⊥ c)", "relative_intensity": 94, "raman_active": true, "kinetic_energy": "O 72%, Al 20%", "motion": "stretches Cr–O and Al–O"}, {"frequency_cm-1": 542, "symmetry": "A (∥ c)", "relative_intensity": 15, "raman_active": true, "kinetic_energy": "O 95%", "motion": "stretches Cr–O"}, {"frequency_cm-1": 552, "symmetry": "E (⊥ c)", "relative_intensity": 9, "raman_active": true, "kinetic_energy": "O 96%"}, {"frequency_cm-1": 590, "symmetry": "A (∥ c)", "relative_intensity": 0, "raman_active": true, "kinetic_energy": "O 100%"}, {"frequency_cm-1": 630, "symmetry": "E (⊥ c)", "relative_intensity": 1, "raman_active": true, "kinetic_energy": "O 97%"}, {"frequency_cm-1": 682, "symmetry": "A (∥ c)", "relative_intensity": 0, "raman_active": true, "kinetic_energy": "O 99%", "motion": "stretches Cr–O and Al–O"}]}, "structure": {"cell": {"a": 5.201, "c": 13.564}, "sites": [["In", "3a", 0, 0, 0], ["In", "3a", 0, 0, 0.5], ["Al", "3a", 0, 0, 0.2175], ["Cr", "3a", 0, 0, 0.7161], ["O", "9b", 0.0572, 0.3388, 0.2875], ["O", "9b", 0.0652, 0.7106, 0.7908]], "relaxed_in": "r²SCAN+U (U = 1 eV on Cr)", "starting_structure": "a calculated one from the Alexandria database"}, "ground_state": {"method": "r²SCAN+U", "program": "dft", "energy_above_hull_meV_per_atom": 53, "magnetic_order": "ferromagnetic", "kind_of_order_is_decided_in_this_method": false}, "notes_on_the_results": {"notes": ["The second strongest line, at 505 cm⁻¹, is 94% as strong as the strongest, so a small error could make them change places.", "The Born charges, as means over directions and each element's atoms, are 3.38 for In, 3.36 for Al, 3.10 for Cr and −2.20 for O. A line's dipole needn't follow from the mean Born charges, since their principal values run from −2.89 to −1.63 for O.", "The remaining notes are on the crystal's structure and ground state.", "The magnetic order is undecided, since the lowest states are too close to rank with confidence.", "The gap depends on the order: in r²SCAN+U and on the same k-points, another state, with opposed spins and no net moment, has a gap that is 0.16 eV wider."]}, "run_times": {"this_property": ["r²SCAN+U finite-difference Γ-point phonons with their ground state (10 atoms, 5×5×5 k-mesh, spin-polarised): 2.1 min on 16 vCPUs (Intel Xeon).", "r²SCAN+U single point with Berry-phase polarisation (10 atoms, 6×6×6 k-mesh, spin-polarised): 29 s on 4 vCPUs (Intel Xeon).", "r²SCAN+U single point with Berry-phase polarisation, 20 runs (10 atoms, 6×6×6 k-mesh, spin-polarised): 16 to 39 s each on 16 vCPUs (Intel Xeon), summing to 7.3 min.", "HSE06 single point (10 atoms, 50 k-points, spin-polarised): 23 s on 16 vCPUs (Intel Xeon).", "HSE06 DFPT permittivity and Born charges with their ground state (10 atoms, 50 k-points, further k-points of its own for the field's response, spin-polarised): 3.1 min on 16 vCPUs (Intel Xeon).", "Together these used 3.5 vCPU-hours."]}}